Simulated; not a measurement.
{"formula": "GdCl4", "space_group": "C2/m", "property": "Bader charges", "method": {"name": "r²SCAN+rVV10, with Bader's analysis of the density", "program": "our DFT code", "known_error": "In our tests on over 100 crystals, our DFT code's and VASP's mean charges of an element differed by 0.01 e in the median, and by about 0.3 e at most, in perchlorates, where our DFT code's match a calculation with all the electrons."}, "notes": ["Sites are numbered by element in the order of the structure's list, and are given only where an element's atoms differ by 0.05 e or more.", "A Bader charge is not an oxidation state: in a salt it's usually smaller, and in an alloy it also counts how the atoms share the space.", "Our own script averages the atoms' charges, and gives any maximum of the density on a bond between two like atoms of a non-metal or metalloid to those atoms.", "The remaining notes are on the crystal's structure and ground state.", "The gap of a halide in r²SCAN+rVV10 is typically 25 to 35% too narrow, by our tests.", "r²SCAN+rVV10 can choose the wrong magnetic order, or give one to a crystal that really has none."], "caution": "The crystal's structure or ground state is in some doubt; see the notes after the results.", "structure": {"cell": {"a": 7.242, "b": 12.464, "c": 6.887, "beta": 99.69}, "sites": [["Gd", "4g", 0, 0.1697, 0], ["Cl", "4i", 0.0556, 0, 0.7748], ["Cl", "4i", 0.3911, 0, 0.5731], ["Cl", "8j", 0.1816, 0.2826, 0.7597]], "relaxed_in": "r²SCAN+rVV10", "starting_structure": "a calculated one from the Open Quantum Materials Database"}, "values": {"mean_charges_e": {"Gd": 2.1, "Cl": -0.53}, "charges_of_unlike_sites_e": {"Cl1": -0.68, "Cl2": -0.03, "Cl3": -0.69}, "mean_basin_volumes_Å3": {"Gd": 16.8, "Cl": 32.0}}, "ground_state": {"method": "r²SCAN+rVV10", "program": "our DFT code", "energy_above_hull_meV_per_atom": 81, "magnetic_order": "antiferromagnetic"}, "notes_on_the_results": {"notes": ["The basins leave out 5% of the cell, where the density is under 0.001 electrons per bohr³.", "The remaining notes are on the crystal's structure and ground state.", "The crystal's relaxation moved far from the starting structure."]}, "run_times": {"this_property": ["Our DFT code, r²SCAN+rVV10 single point with Bader charges (10 atoms, 128 k-points, spin-polarised): 83 s on 16 vCPUs (Intel Xeon)."]}}